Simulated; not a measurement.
{"material": "amorphous Ti₁O₁.₇₁N₀.₁₉ on Ge₇Sn", "family": "amorphous insulators on silicon, germanium and other cubic channels", "design": {"channel": "Ge7Sn", "host": "Ti", "guest": null, "share": 0.5, "nitrogen": 0.1}, "what": "one periodic stack of amorphous Ti₁O₁.₇₁N₀.₁₉ and Ge₇Sn(001), with two interfaces", "formula": "Sn12Ti46Ge76N10O93", "method": "A stack is periodic, with two abrupt interfaces on Ge₇Sn(001), and has no native oxide, interlayer, hydrogen or fixed charge. The insulator has just enough extra anions to take the electrons of the faces' cut bonds. The channel is an unstrained, ordered cell of eight atoms, and not a random alloy. The insulator was melted and quenched between the faces by the learned potential PET-MAD, with every mass set to 25 u, under restraints that keep the channel whole, its back bonds free of anions, the anions apart and the film unpolarised. Then r²SCAN relaxed it for up to about eight steps at one k-point, with the channel's inner planes held, and lined up the two sides by the potentials at their atoms. The insulator's edges are medians over 6 cells of the glass alone, which PET-MAD quenched and r²SCAN relaxed. They are from PBE0 with 1/ε∞ of exact exchange, in one snapshot of PET-MAD's zero-point and 300 K vibrations. The channel's edges are HSE06's at r²SCAN's lattice, with the valence edge raised as spin–orbit coupling raises r²SCAN's. The code is our DFT code, but for the channel's lattice and spin–orbit shift and the glass's ε∞, which are VASP's.", "check_against_measurements": {"summary": "This method failed its check, against internal photoemission from one group on 12 channels and photoemission from seven groups on silicon. Between channels, a change in the insulator's conduction edge over the channel's valence edge was 0.68 eV off (root mean square), where 0.5 was allowed and predicting no change gives 0.70. A change of insulator was 0.69 eV off for electrons, against 0.64, and 0.87 for holes, against 0.92. Without silica, both were about twice as far off as predicting no change. Against internal photoemission, the conduction edges of insulators other than silica lay 0.5 eV too low on silicon, on average, and 0.5 eV too high on germanium. Barriers for holes were 0.7 eV too high on average, and Al₂O₃'s and HfO₂'s on silicon 0.9 to 2.3 eV too high. Nine of the alloy channels weren't compared, SiGe among them. The channel's gap, which the barrier for electrons subtracts, is unchecked, as are the density, the permittivity and the bonds.", "properties": {}}, "caveats": ["The potential feels no long-range field, and it sets where the ions near the interface end up, and so the interface's dipole. Melting eight pairs again in r²SCAN moved their mean barriers by up to 0.7 eV, and the standard errors leave that out.", "A stack has a gap if r²SCAN gives it over 0.3 eV at its one k-point. The others are averaged in, and the mean is unsound if they are the majority.", "By our own rule, a cell is partly crystallised if its cations' strongest Bragg peak is over half a perfect crystal's. Glassy ones have 0.15 to 0.4 of it, and some lie between.", "The hybrid's gaps of these glasses can miss those of real films by about 2 eV either way. Silica's is 9.9 eV against a measured 8.9 (Afanas'ev and Stesmans, 2000)."], "caution": "Some of these results are doubtful; see the notes after them.", "this_stack": {"electron_barrier_ev": 1.038, "hole_barrier_ev": 2.855, "r2scan_gap_at_one_k_point_ev": 0.67}, "mean_of_all_stacks": {"electron_barrier_ev": 1.299, "hole_barrier_ev": 2.593, "percent_with_a_gap": 80.0}, "partly_crystallised": false, "strongest_bragg_peak_of_the_cations": 0.19, "mean_atom_of_the_channel_faces": {"bonds_to_insulator_anions": 2.062, "bonds_to_insulator_cations": 0.188, "bonds_along_the_face": 0.0, "share_with_under_four_bonds": 0.0}, "largest_force_left_ev_angstrom": 0.072, "quench_ps": 14.1, "structure_from_learned_potential": {"lattice_angstrom": [[11.592, 0.0, 0.0], [0.0, 11.592, 0.0], [0.0, 0.0, 31.536]], "sites_fractional": [["Ge", 0.9945, 0.983, 0.4569], ["Ge", 0.2802, 0.2938, 0.4669], ["Ge", 0.9717, 0.4957, 0.4659], ["Ge", 0.2448, 0.7779, 0.4552], ["Ge", 0.4724, 0.9703, 0.4617], ["Ge", 0.7824, 0.2874, 0.4702], ["Ge", 0.5051, 0.4747, 0.4641], ["Ge", 0.7705, 0.8033, 0.4644], ["Ge", 0.121, 0.3841, 0.42], ["Sn", 0.3726, 0.1353, 0.4179], ["Ge", 0.1236, 0.8837, 0.4068], ["Sn", 0.3788, 0.623, 0.4198], ["Ge", 0.6336, 0.3661, 0.4162], ["Sn", 0.8781, 0.1399, 0.4172], ["Ge", 0.6248, 0.8846, 0.415], ["Sn", 0.8665, 0.6394, 0.4171], ["Ge", 0.0112, 0.2593, 0.3687], ["Ge", 0.2514, 0.006, 0.3664], ["Ge", 0.0023, 0.753, 0.3665], ["Ge", 0.2467, 0.4984, 0.3702], ["Ge", 0.5076, 0.2529, 0.3684], ["Ge", 0.7483, 0.0058, 0.369], ["Ge", 0.5055, 0.7528, 0.3696], ["Ge", 0.7457, 0.4982, 0.3695], ["Ge", 0.125, 0.125, 0.3232], ["Ge", 0.375, 0.375, 0.3232], ["Ge", 0.125, 0.625, 0.3232], ["Ge", 0.375, 0.875, 0.3232], ["Ge", 0.625, 0.125, 0.3232], ["Ge", 0.875, 0.375, 0.3232], ["Ge", 0.625, 0.625, 0.3232], ["Ge", 0.875, 0.875, 0.3232], ["Ge", 0.0041, 0.9959, 0.2787], ["Ge", 0.2459, 0.2541, 0.2787], ["Ge", 0.0041, 0.4959, 0.2787], ["Ge", 0.2459, 0.7541, 0.2787], ["Ge", 0.5041, 0.9959, 0.2787], ["Ge", 0.7459, 0.2541, 0.2787], ["Ge", 0.5041, 0.4959, 0.2787], ["Ge", 0.7459, 0.7541, 0.2787], ["Ge", 0.125, 0.375, 0.2313], ["Sn", 0.375, 0.125, 0.2313], ["Ge", 0.125, 0.875, 0.2313], ["Sn", 0.375, 0.625, 0.2313], ["Ge", 0.625, 0.375, 0.2313], ["Sn", 0.875, 0.125, 0.2313], ["Ge", 0.625, 0.875, 0.2313], ["Sn", 0.875, 0.625, 0.2313], ["Ge", 0.0041, 0.2541, 0.1838], ["Ge", 0.2459, 0.9959, 0.1838], ["Ge", 0.0041, 0.7541, 0.1838], ["Ge", 0.2459, 0.4959, 0.1838], ["Ge", 0.5041, 0.2541, 0.1838], ["Ge", 0.7459, 0.9959, 0.1838], ["Ge", 0.5041, 0.7541, 0.1838], ["Ge", 0.7459, 0.4959, 0.1838], ["Ge", 0.125, 0.125, 0.1394], ["Ge", 0.375, 0.375, 0.1394], ["Ge", 0.125, 0.625, 0.1394], ["Ge", 0.375, 0.875, 0.1394], ["Ge", 0.625, 0.125, 0.1394], ["Ge", 0.875, 0.375, 0.1394], ["Ge", 0.625, 0.625, 0.1394], ["Ge", 0.875, 0.875, 0.1394], ["Ge", 0.9975, 0.0049, 0.0952], ["Ge", 0.236, 0.2633, 0.0961], ["Ge", 0.0024, 0.5008, 0.0942], ["Ge", 0.2493, 0.7467, 0.0937], ["Ge", 0.5071, 0.9979, 0.0951], ["Ge", 0.7454, 0.2498, 0.0917], ["Ge", 0.5083, 0.4928, 0.0905], ["Ge", 0.7386, 0.7581, 0.0943], ["Ge", 0.1268, 0.3869, 0.0457], ["Sn", 0.3695, 0.1317, 0.054], ["Ge", 0.1139, 0.8716, 0.0546], ["Sn", 0.382, 0.6263, 0.0409], ["Ge", 0.6258, 0.3626, 0.0403], ["Sn", 0.8768, 0.1268, 0.0401], ["Ge", 0.6235, 0.8815, 0.0445], ["Sn", 0.8599, 0.6207, 0.0482], ["Ge", 0.9824, 0.2977, 0.9963], ["Ge", 0.2454, 0.9841, 0.0119], ["Ge", 0.9829, 0.7714, 0.007], ["Ge", 0.281, 0.4629, 0.9941], ["Ge", 0.4735, 0.2457, 0.9936], ["Ge", 0.774, 0.965, 0.9923], ["Ge", 0.4679, 0.8027, 0.9964], ["Ge", 0.7534, 0.4885, 0.9926], ["O", 0.3695, 0.8203, 0.8372], ["O", 0.8544, 0.1195, 0.6759], ["Ti", 0.3726, 0.5781, 0.7618], ["O", 0.4712, 0.6073, 0.8945], ["Ti", 0.1027, 0.5783, 0.8124], ["O", 0.624, 0.2772, 0.6583], ["N", 0.8438, 0.4206, 0.4944], ["O", 0.1488, 0.9163, 0.8257], ["O", 0.3987, 0.5767, 0.8214], ["O", 0.87, 0.4518, 0.5797], ["O", 0.9985, 0.9523, 0.6418], ["O", 0.2421, 0.9392, 0.6505], ["Ti", 0.7581, 0.4412, 0.8559], ["O", 0.0096, 0.7184, 0.8081], ["O", 0.0566, 0.2205, 0.6684], ["O", 0.6155, 0.3801, 0.7325], ["N", 0.7302, 0.0045, 0.9382], ["O", 0.5108, 0.9897, 0.5173], ["Ti", 0.0025, 0.4163, 0.5492], ["N", 0.4077, 0.0604, 0.8221], ["Ti", 0.4933, 0.918, 0.8263], ["O", 0.516, 0.652, 0.7505], ["O", 0.2833, 0.9494, 0.5647], ["O", 0.2784, 0.533, 0.6259], ["O", 0.5912, 0.1798, 0.8756], ["O", 0.8708, 0.3901, 0.9781], ["Ti", 0.7714, 0.1824, 0.8115], ["Ti", 0.6158, 0.6307, 0.9287], ["O", 0.4822, 0.7497, 0.5574], ["O", 0.0672, 0.4205, 0.8343], ["Ti", 0.1399, 0.1869, 0.7168], ["Ti", 0.6392, 0.6553, 0.783], ["O", 0.364, 0.7507, 0.6316], ["N", 0.0945, 0.3163, 0.7505], ["Ti", 0.62, 0.982, 0.6343], ["O", 0.2136, 0.5933, 0.7758], ["O", 0.034, 0.9845, 0.8928], ["Ti", 0.5, 0.196, 0.8303], ["O", 0.9275, 0.7841, 0.7214], ["Ti", 0.9702, 0.1199, 0.635], ["O", 0.0681, 0.2915, 0.9471], ["O", 0.0976, 0.8093, 0.5782], ["O", 0.6024, 0.5117, 0.5058], ["Ti", 0.1568, 0.9397, 0.5995], ["Ti", 0.3585, 0.0295, 0.936], ["O", 0.8153, 0.1248, 0.8624], ["O", 0.2473, 0.0778, 0.8898], ["Ti", 0.0247, 0.8582, 0.8541], ["O", 0.0713, 0.2271, 0.8719], ["O", 0.6094, 0.1655, 0.7904], ["N", 0.6592, 0.3628, 0.5769], ["Ti", 0.3618, 0.0162, 0.6817], ["Ti", 0.8549, 0.5557, 0.6264], ["N", 0.4823, 0.1312, 0.9517], ["Ti", 0.343, 0.6908, 0.8677], ["O", 0.7458, 0.3337, 0.8149], ["O", 0.4598, 0.9599, 0.9006], ["O", 0.9266, 0.2113, 0.7943], ["Ti", 0.0933, 0.1251, 0.9204], ["Ti", 0.2467, 0.0412, 0.8331], ["O", 0.0119, 0.2723, 0.5214], ["O", 0.0532, 0.5827, 0.5913], ["O", 0.7304, 0.6118, 0.5744], ["Ti", 0.1463, 0.6436, 0.9251], ["O", 0.7368, 0.7291, 0.8925], ["O", 0.6619, 0.9797, 0.69], ["O", 0.0743, 0.0413, 0.4994], ["O", 0.8897, 0.8652, 0.9768], ["O", 0.5852, 0.7574, 0.8255], ["O", 0.282, 0.145, 0.698], ["Ti", 0.7257, 0.4753, 0.541], ["O", 0.2729, 0.7392, 0.9158], ["O", 0.7371, 0.2048, 0.5151], ["Ti", 0.2808, 0.7813, 0.6784], ["O", 0.3951, 0.3834, 0.4858], ["Ti", 0.5066, 0.4887, 0.852], ["Ti", 0.9013, 0.6882, 0.7641], ["Ti", 0.4037, 0.8869, 0.5369], ["Ti", 0.7231, 0.8227, 0.8469], ["Ti", 0.6438, 0.7442, 0.5645], ["O", 0.4668, 0.0052, 0.6385], ["N", 0.7242, 0.4987, 0.657], ["O", 0.1251, 0.7478, 0.6728], ["Ti", 0.9807, 0.8053, 0.6662], ["O", 0.8884, 0.8915, 0.4801], ["O", 0.9713, 0.4883, 0.6612], ["O", 0.0969, 0.0902, 0.5888], ["O", 0.196, 0.0699, 0.9658], ["O", 0.8702, 0.901, 0.8521], ["O", 0.5075, 0.5472, 0.6049], ["O", 0.6065, 0.5423, 0.9752], ["Ti", 0.321, 0.4829, 0.6819], ["O", 0.6365, 0.9548, 0.8556], ["O", 0.031, 0.0842, 0.7328], ["O", 0.3566, 0.8853, 0.7135], ["O", 0.5, 0.1321, 0.7147], ["N", 0.0535, 0.5337, 0.5128], ["O", 0.9436, 0.1158, 0.9402], ["O", 0.8709, 0.346, 0.72], ["Ti", 0.1245, 0.6746, 0.5437], ["Ti", 0.7443, 0.4497, 0.714], ["O", 0.702, 0.7858, 0.5141], ["Ti", 0.8873, 0.6345, 0.9008], ["O", 0.1708, 0.4388, 0.686], ["O", 0.5579, 0.9336, 0.7717], ["O", 0.6361, 0.4674, 0.8913], ["Ti", 0.5959, 0.4245, 0.6269], ["O", 0.867, 0.3592, 0.888], ["O", 0.3262, 0.6332, 0.7042], ["Ti", 0.8976, 0.1693, 0.7269], ["O", 0.3778, 0.4393, 0.7379], ["O", 0.1085, 0.3642, 0.591], ["O", 0.0822, 0.7025, 0.973], ["O", 0.4418, 0.3864, 0.661], ["O", 0.2439, 0.2212, 0.5145], ["Ti", 0.8665, 0.0262, 0.9015], ["O", 0.6298, 0.5241, 0.8156], ["O", 0.777, 0.7577, 0.7929], ["O", 0.3698, 0.3492, 0.974], ["O", 0.9932, 0.5453, 0.7564], ["O", 0.7778, 0.0967, 0.7557], ["O", 0.1908, 0.6207, 0.8591], ["O", 0.5543, 0.7608, 0.9518], ["O", 0.4512, 0.3467, 0.8391], ["O", 0.135, 0.7499, 0.4927], ["O", 0.853, 0.5682, 0.8502], ["O", 0.8823, 0.1917, 0.5951], ["N", 0.3591, 0.8648, 0.4799], ["Ti", 0.0681, 0.2662, 0.8094], ["Ti", 0.59, 0.0556, 0.9116], ["O", 0.7932, 0.5826, 0.944], ["O", 0.2744, 0.643, 0.5505], ["O", 0.1842, 0.1574, 0.8019], ["Ti", 0.1098, 0.16, 0.5341], ["Ti", 0.5229, 0.2884, 0.699], ["O", 0.6636, 0.0933, 0.5971], ["Ti", 0.383, 0.6363, 0.5937], ["Ti", 0.0205, 0.4289, 0.7188], ["Ti", 0.7365, 0.2124, 0.5731], ["O", 0.0086, 0.7439, 0.8952], ["O", 0.8861, 0.709, 0.6376], ["O", 0.2235, 0.5183, 0.9465], ["O", 0.0147, 0.5309, 0.9112], ["Ti", 0.1184, 0.4817, 0.6269], ["N", 0.3596, 0.911, 0.9803], ["O", 0.6602, 0.8479, 0.606], ["Ti", 0.015, 0.3732, 0.8956], ["Ti", 0.619, 0.0456, 0.7406], ["O", 0.766, 0.5844, 0.7456]]}, "structure_after_r2scan": {"lattice_angstrom": [[11.592, 0.0, 0.0], [0.0, 11.592, 0.0], [0.0, 0.0, 31.536]], "sites_fractional": [["Ge", 0.9927, 0.974, 0.4558], ["Ge", 0.2768, 0.2905, 0.4657], ["Ge", 0.9704, 0.4875, 0.4636], ["Ge", 0.2476, 0.774, 0.4537], ["Ge", 0.4722, 0.9703, 0.4603], ["Ge", 0.7756, 0.2813, 0.4674], ["Ge", 0.5023, 0.4701, 0.4637], ["Ge", 0.7661, 0.8006, 0.4632], ["Ge", 0.1188, 0.3808, 0.4192], ["Sn", 0.3705, 0.1337, 0.4175], ["Ge", 0.1229, 0.8776, 0.4064], ["Sn", 0.3806, 0.6207, 0.4195], ["Ge", 0.6295, 0.3645, 0.4157], ["Sn", 0.8811, 0.1359, 0.4176], ["Ge", 0.6236, 0.885, 0.4143], ["Sn", 0.8649, 0.6365, 0.4178], ["Ge", 0.0108, 0.2568, 0.3678], ["Ge", 0.2489, 0.0034, 0.366], ["Ge", 0.9999, 0.7498, 0.3658], ["Ge", 0.246, 0.4969, 0.3697], ["Ge", 0.5057, 0.2508, 0.3675], ["Ge", 0.7485, 0.0056, 0.3685], ["Ge", 0.5056, 0.7522, 0.3689], ["Ge", 0.7442, 0.4964, 0.369], ["Ge", 0.125, 0.125, 0.3232], ["Ge", 0.375, 0.375, 0.3232], ["Ge", 0.125, 0.625, 0.3232], ["Ge", 0.375, 0.875, 0.3232], ["Ge", 0.625, 0.125, 0.3232], ["Ge", 0.875, 0.375, 0.3232], ["Ge", 0.625, 0.625, 0.3232], ["Ge", 0.875, 0.875, 0.3232], ["Ge", 0.0041, 0.9959, 0.2787], ["Ge", 0.2459, 0.2541, 0.2787], ["Ge", 0.0041, 0.4959, 0.2787], ["Ge", 0.2459, 0.7541, 0.2787], ["Ge", 0.5041, 0.9959, 0.2787], ["Ge", 0.7459, 0.2541, 0.2787], ["Ge", 0.5041, 0.4959, 0.2787], ["Ge", 0.7459, 0.7541, 0.2787], ["Ge", 0.125, 0.375, 0.2313], ["Sn", 0.375, 0.125, 0.2313], ["Ge", 0.125, 0.875, 0.2313], ["Sn", 0.375, 0.625, 0.2313], ["Ge", 0.625, 0.375, 0.2313], ["Sn", 0.875, 0.125, 0.2313], ["Ge", 0.625, 0.875, 0.2313], ["Sn", 0.875, 0.625, 0.2313], ["Ge", 0.0041, 0.2541, 0.1838], ["Ge", 0.2459, 0.9959, 0.1838], ["Ge", 0.0041, 0.7541, 0.1838], ["Ge", 0.2459, 0.4959, 0.1838], ["Ge", 0.5041, 0.2541, 0.1838], ["Ge", 0.7459, 0.9959, 0.1838], ["Ge", 0.5041, 0.7541, 0.1838], ["Ge", 0.7459, 0.4959, 0.1838], ["Ge", 0.125, 0.125, 0.1394], ["Ge", 0.375, 0.375, 0.1394], ["Ge", 0.125, 0.625, 0.1394], ["Ge", 0.375, 0.875, 0.1394], ["Ge", 0.625, 0.125, 0.1394], ["Ge", 0.875, 0.375, 0.1394], ["Ge", 0.625, 0.625, 0.1394], ["Ge", 0.875, 0.875, 0.1394], ["Ge", 0.9999, 0.002, 0.0954], ["Ge", 0.2372, 0.261, 0.0968], ["Ge", 0.0038, 0.4995, 0.0945], ["Ge", 0.2519, 0.7428, 0.0944], ["Ge", 0.5088, 0.9965, 0.0955], ["Ge", 0.7478, 0.2453, 0.0919], ["Ge", 0.5098, 0.4906, 0.0913], ["Ge", 0.7405, 0.7551, 0.0944], ["Ge", 0.1259, 0.3821, 0.0461], ["Sn", 0.366, 0.1253, 0.055], ["Ge", 0.1149, 0.8647, 0.0557], ["Sn", 0.3831, 0.6211, 0.0408], ["Ge", 0.6264, 0.3589, 0.0422], ["Sn", 0.8785, 0.1201, 0.0393], ["Ge", 0.624, 0.8768, 0.0449], ["Sn", 0.8622, 0.618, 0.0478], ["Ge", 0.9829, 0.2905, 0.9975], ["Ge", 0.2462, 0.9758, 0.0141], ["Ge", 0.9885, 0.7634, 0.007], ["Ge", 0.2805, 0.4573, 0.9964], ["Ge", 0.4732, 0.2408, 0.998], ["Ge", 0.7774, 0.9553, 0.9936], ["Ge", 0.4709, 0.7947, 0.9977], ["Ge", 0.755, 0.4811, 0.9954], ["O", 0.3806, 0.8066, 0.8368], ["O", 0.8639, 0.115, 0.6759], ["Ti", 0.3816, 0.5532, 0.7602], ["O", 0.479, 0.5964, 0.8925], ["Ti", 0.1107, 0.5614, 0.8117], ["O", 0.6544, 0.3141, 0.6715], ["N", 0.8433, 0.4116, 0.4928], ["O", 0.1558, 0.8991, 0.8267], ["O", 0.4069, 0.5608, 0.8193], ["O", 0.8725, 0.4393, 0.5774], ["O", 0.9966, 0.9405, 0.6394], ["O", 0.23, 0.9178, 0.6479], ["Ti", 0.7647, 0.4236, 0.8575], ["O", 0.0178, 0.6976, 0.8063], ["O", 0.0727, 0.1995, 0.6622], ["O", 0.6232, 0.3943, 0.7417], ["N", 0.7334, 0.9922, 0.9394], ["O", 0.5107, 0.9878, 0.5165], ["Ti", 0.0003, 0.3994, 0.5457], ["N", 0.4132, 0.0434, 0.8233], ["Ti", 0.5035, 0.9014, 0.819], ["O", 0.5212, 0.625, 0.7474], ["O", 0.2834, 0.9406, 0.5636], ["O", 0.2816, 0.5151, 0.623], ["O", 0.5874, 0.1684, 0.8781], ["O", 0.8669, 0.3781, 0.9802], ["Ti", 0.7817, 0.166, 0.8121], ["Ti", 0.6187, 0.6208, 0.9288], ["O", 0.4783, 0.7407, 0.5545], ["O", 0.0737, 0.4045, 0.8338], ["Ti", 0.1473, 0.1691, 0.7118], ["Ti", 0.6514, 0.6295, 0.778], ["O", 0.3576, 0.7344, 0.6284], ["N", 0.0949, 0.2938, 0.7476], ["Ti", 0.6155, 0.9725, 0.6322], ["O", 0.2235, 0.5684, 0.7746], ["O", 0.0364, 0.9692, 0.8926], ["Ti", 0.5048, 0.1795, 0.831], ["O", 0.9306, 0.7728, 0.7204], ["Ti", 0.9703, 0.1052, 0.632], ["O", 0.067, 0.2799, 0.9481], ["O", 0.0968, 0.793, 0.5754], ["O", 0.6002, 0.5004, 0.5065], ["Ti", 0.1523, 0.9249, 0.5948], ["Ti", 0.3609, 0.0215, 0.9391], ["O", 0.8133, 0.1071, 0.8639], ["O", 0.2524, 0.064, 0.8916], ["Ti", 0.0278, 0.8447, 0.8536], ["O", 0.0761, 0.2132, 0.873], ["O", 0.6221, 0.1432, 0.795], ["N", 0.6646, 0.3536, 0.5785], ["Ti", 0.3462, 0.9842, 0.6777], ["Ti", 0.8647, 0.5511, 0.6224], ["N", 0.4859, 0.1252, 0.956], ["Ti", 0.35, 0.6776, 0.8664], ["O", 0.7581, 0.3173, 0.8157], ["O", 0.467, 0.9526, 0.9071], ["O", 0.9393, 0.1864, 0.7958], ["Ti", 0.095, 0.1105, 0.9212], ["Ti", 0.254, 0.0247, 0.8351], ["O", 0.0079, 0.2566, 0.5173], ["O", 0.0533, 0.5716, 0.5909], ["O", 0.7405, 0.6044, 0.5702], ["Ti", 0.1524, 0.6332, 0.9247], ["O", 0.7317, 0.7094, 0.8902], ["O", 0.6643, 0.9826, 0.6863], ["O", 0.079, 0.0264, 0.498], ["O", 0.8931, 0.8567, 0.9776], ["O", 0.5926, 0.7456, 0.8159], ["O", 0.2934, 0.1156, 0.702], ["Ti", 0.7293, 0.4656, 0.5391], ["O", 0.2798, 0.7271, 0.9143], ["O", 0.7278, 0.201, 0.5131], ["Ti", 0.2758, 0.7506, 0.6765], ["O", 0.3889, 0.3825, 0.485], ["Ti", 0.5156, 0.4741, 0.8512], ["Ti", 0.9077, 0.6691, 0.7613], ["Ti", 0.4063, 0.8831, 0.5348], ["Ti", 0.7248, 0.8028, 0.8444], ["Ti", 0.6411, 0.7311, 0.5625], ["O", 0.4617, 0.9855, 0.6387], ["N", 0.7338, 0.5077, 0.6533], ["O", 0.1211, 0.723, 0.6713], ["Ti", 0.9821, 0.795, 0.6654], ["O", 0.8851, 0.8857, 0.4802], ["O", 0.9766, 0.4751, 0.6594], ["O", 0.093, 0.0761, 0.5853], ["O", 0.1948, 0.0581, 0.9673], ["O", 0.8708, 0.8836, 0.8521], ["O", 0.5172, 0.5478, 0.6025], ["O", 0.6109, 0.527, 0.9739], ["Ti", 0.3249, 0.4632, 0.6769], ["O", 0.634, 0.9329, 0.8524], ["O", 0.0409, 0.0677, 0.7294], ["O", 0.3475, 0.8558, 0.7109], ["O", 0.5236, 0.1586, 0.7196], ["N", 0.0514, 0.5219, 0.5116], ["O", 0.9471, 0.098, 0.941], ["O", 0.8767, 0.3312, 0.7182], ["Ti", 0.1257, 0.6578, 0.5406], ["Ti", 0.7465, 0.4267, 0.7069], ["O", 0.6941, 0.7789, 0.5126], ["Ti", 0.8931, 0.6188, 0.9018], ["O", 0.1768, 0.4147, 0.6828], ["O", 0.5562, 0.9313, 0.7641], ["O", 0.6395, 0.4476, 0.8914], ["Ti", 0.6061, 0.4256, 0.6269], ["O", 0.8722, 0.3421, 0.8904], ["O", 0.3292, 0.6087, 0.7021], ["Ti", 0.9088, 0.1594, 0.7273], ["O", 0.3912, 0.4117, 0.7341], ["O", 0.1053, 0.349, 0.5878], ["O", 0.0869, 0.6966, 0.9717], ["O", 0.455, 0.3788, 0.658], ["O", 0.2424, 0.2136, 0.5129], ["Ti", 0.868, 0.0082, 0.9024], ["O", 0.6414, 0.5123, 0.8167], ["O", 0.7884, 0.7326, 0.7927], ["O", 0.371, 0.344, 0.9776], ["O", 0.0022, 0.5264, 0.7548], ["O", 0.7859, 0.0874, 0.7546], ["O", 0.1981, 0.6045, 0.8584], ["O", 0.5558, 0.7476, 0.9531], ["O", 0.4608, 0.3334, 0.8359], ["O", 0.1404, 0.7395, 0.4917], ["O", 0.8597, 0.5494, 0.8518], ["O", 0.8772, 0.1759, 0.5929], ["N", 0.3601, 0.8632, 0.4787], ["Ti", 0.0781, 0.2507, 0.8088], ["Ti", 0.5894, 0.0504, 0.9164], ["O", 0.7984, 0.5767, 0.9456], ["O", 0.275, 0.6201, 0.5475], ["O", 0.1941, 0.1446, 0.805], ["Ti", 0.1096, 0.1485, 0.5315], ["Ti", 0.5262, 0.3119, 0.7084], ["O", 0.65, 0.0929, 0.5981], ["Ti", 0.386, 0.6252, 0.5893], ["Ti", 0.026, 0.4129, 0.7166], ["Ti", 0.7319, 0.2023, 0.5709], ["O", 0.0135, 0.7299, 0.894], ["O", 0.8908, 0.7048, 0.6349], ["O", 0.2274, 0.5095, 0.9475], ["O", 0.0201, 0.5175, 0.9121], ["Ti", 0.1191, 0.4661, 0.624], ["N", 0.3592, 0.9011, 0.9822], ["O", 0.6571, 0.8386, 0.6031], ["Ti", 0.0207, 0.3586, 0.8959], ["Ti", 0.6274, 0.0481, 0.7381], ["O", 0.7764, 0.5686, 0.7415]]}, "definitions": "The barrier for holes is the channel's valence edge less the insulator's, and that for electrons is the insulator's conduction edge less the channel's. By our own rule, the glass's valence edge passes over one filled level for every 20 anions, which in oxides usually puts it 0.2 to 0.7 eV under the highest, and with nitrogen can put it further. Its conduction edge passes over up to as many empty levels that are spread over fewer than ten atoms.", "notes_on_the_results": {"caveats": ["The channel has next to no gap in this calculation, and any that the real one has would lower the barrier for electrons."]}, "run_times": ["r²SCAN and HSE06 on the channel's crystal in our DFT code (8 atoms): 55 s on 16 vCPUs (Intel Xeon).", "melt, quench and vibrations of the glass with PET-MAD, 6 runs (105 atoms): 2,280 to 2,873 s each on 4 vCPUs (AMD EPYC).", "r²SCAN relaxation of the glass in our DFT code, 6 runs (105 atoms): 161 to 489 s each on 16 vCPUs (AMD EPYC).", "levels of the glass in our DFT code, once with HSE06 and twice with dielectric-dependent PBE0, 6 runs (105 atoms): 326 to 529 s each on 16 vCPUs (AMD EPYC, Intel Xeon).", "melt and quench of the insulator on the channel with PET-MAD, 10 runs (237 atoms): 1,225 to 3,063 s each on 16 vCPUs (AMD EPYC).", "r²SCAN relaxation of the stack in our DFT code, 10 runs (237 atoms): 334 to 935 s each on 16 vCPUs (AMD EPYC, Intel Xeon)."]}